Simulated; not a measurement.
{"formula": "CeAl", "space_group": "Cmcm", "property": "magnetic ground state among collinear orders", "method": {"name": "r²SCAN", "program": "dft", "known_error": "On compounds of Ce, Yb and the actinides in our tests, it told rightly whether a magnet has a net moment or is an antiferromagnet in 29 of 41, and gave moments to 30 of 43 that have no magnetic order."}, "notes": ["The moments are spins alone, and a site's is that within a sphere whose radius is about 0.4 of its atom's shortest bond.", "The polarisation is averaged over about 0.1 eV.", "r²SCAN leaves the 4f electron of trivalent Ce at the Fermi level, which can make an insulator a metal. A partly filled 4f shell has several states in r²SCAN, and a calculation can end in one that is up to 0.1 eV per atom above the lowest.", "r²SCAN can give a metal moments that are too large, or that the real one lacks, and can choose the wrong order.", "The moment on Ce is the spin alone, without the orbital moment, which opposes the spin and is usually larger."], "caution": "Some of these results are doubtful; see the notes after them.", "structure": {"cell": {"a": 9.305, "b": 7.648, "c": 5.626}, "sites": [["Ce", "8g", 0.1803, 0.3348, 0.25], ["Al", "4a", 0, 0, 0], ["Al", "4c", 0, 0.6924, 0.25]], "relaxed_in": "r²SCAN", "starting_structure": "a calculated one from the Materials Project"}, "values": {"magnetic_order": "ferromagnetic", "kind_of_order_is_decided_in_this_method": false, "net_moment_μB_per_formula_unit": 1.1, "magnetisation_T": 0.26, "site_moments_μB": {"Ce": 0.99}, "spin_polarisation_at_fermi_level_percent": 55, "list_of_orders_from_another_structure_or_filling": [{"order": "spins opposed in none of the Ce–Ce pairs at 3.33 Å, 1/4 at 3.37 Å and 3/4 at 3.79 Å", "energy_meV_per_magnetic_atom": -34}, {"order": "parallel spins", "energy_meV_per_magnetic_atom": -4.9}, {"order": "spins opposed in none of the Ce–Ce pairs at 3.33 Å, none at 3.37 Å and all at 3.79 Å", "energy_meV_per_magnetic_atom": 3.9}, {"order": "spins opposed in all of the Ce–Ce pairs at 3.33 Å, none at 3.37 Å and none at 3.79 Å", "energy_meV_per_magnetic_atom": 13.9}]}, "measured": ["The measured magnetic order is antiferromagnetic, down to 1.8 K, by magnetic susceptibility, on a single crystal (Das and Thamizhavel, arXiv:1409.6079, 2014).", "The measured ordered moment of its Ce atoms is 1.72 μB, by neutron scattering, on a polycrystal (quoted by Das and Thamizhavel, arXiv:1409.6079, 2014). In Ce the orbital moment opposes the spin and is often the larger, so the measured moment can't be compared with a calculated spin, and any nearness of the two is chance.", "A real order can be non-collinear, or repeat over a longer distance than any of the few arrangements that are calculated.", "An ordered moment that is measured by neutrons includes the orbital part, and in an antiferromagnet is lowered by zero-point fluctuations of the spins, while a calculated one is the spin within a sphere.", "Measured: ordered moment 1.72 μB (polycrystal, for Ce, neutron scattering).", "Measured: saturation moment per atom 0.8 μB (in a saturating field, 2 K, magnetisation at 140 kOe)."], "ground_state": {"method": "r²SCAN", "program": "dft", "energy_above_hull_meV_per_atom": 13}, "notes_on_the_results": {"notes": ["Opposed spins lay about as low or lower in the rougher runs, and that order may not have been relaxed in the structure by which parallel spins then gained, so the kind of order isn't decided.", "By their coarse meshes of k-points, the list's energies can be several meV off.", "The runs in the list of orders had another structure, spin state or filling of the orbitals than the ground state, so their energies don't measure the coupling of its spins.", "This is the lowest state found from 23 collinear starts. The list's distances and energies, per Ce, are from rougher runs with fewer k-points, on one structure close to the final one. With the two compared states relaxed and with the full k-points, the best other state lies 6.0 meV per Ce higher. The best other state turns over less often than the simplest orders do, as with two layers up and two down. Against parallel spins, one of the simplest lies at +24 meV per Ce with the full k-points, and any that had only a rougher run may lie lower. The list leaves out further states, from +23 up.", "Parallel spins gain 23 meV per Ce by a distortion that changes the crystal's symmetry, to which an opposed order led, and the comparison allows for that. Much of that gain may come from another filling of the f orbitals, and not from the atoms' moves.", "A distortion to a lower symmetry shifts atoms by up to 0.01 Å, which is averaged out in the structure that is given."]}}